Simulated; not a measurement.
{"formula": "C20H16N4O16Pr2", "space_group": "P-1", "property": "refractive index and optical absorption", "method": {"name": "r²SCAN+rVV10 by independent particles, moved to HSE06's gap, without excitons, local fields, phonons or spin–orbit coupling", "program": "our DFT code", "known_error": "We have no test with 4f electrons held in the core, and in our tests on 54 other crystals with direct gaps over 1.2 eV, it missed the refractive index measured below the gap by 3% on average."}, "notes": ["Local fields, which are strong in a molecule or a molecular ion, would lower the index most along its bonds, and can halve the birefringence, though they hardly changed a carbonate's. The 4f electrons of Pr are held in the core, so every transition from or to them is missing, and the real crystal can absorb light below these onsets.", "The remaining notes are on the crystal's structure and ground state.", "Pr is calculated as trivalent, with its 4f electrons held in the core, so their moment and levels are left out. Its PAW file is pslibrary's, regenerated with an added f projector that was set by agreement with VASP.", "Pr's filled 4f level can really lie above the anions' bands, and narrow the gap greatly.", "The gap in r²SCAN+rVV10 is usually too narrow, unless a real 4f level lies inside it."], "structure": {"cell": {"a": 7.53, "b": 9.056, "c": 9.719, "alpha": 117, "beta": 92.61, "gamma": 99.71}, "sites": [["N", "2i", 0.0842, 0.2254, 0.0045], ["N", "2i", 0.1741, 0.7259, 0.8978], ["H", "2i", 0.0272, 0.2056, 0.2094], ["H", "2i", 0.1601, 0.2706, 0.7372], ["H", "2i", 0.2163, 0.2085, 1.0044], ["H", "2i", 0.2533, 0.2666, 0.4297], ["H", "2i", 0.2611, -0.0553, 0.5617], ["H", "2i", 0.3393, 0.1292, 0.4425], ["H", "2i", 0.4044, 0.1041, 0.6658], ["H", "2i", 0.4246, 0.623, 0.0497], ["Pr", "2i", 0.3803, 0.6592, 0.6779], ["C", "2i", 0.0106, 0.7311, 0.0902], ["C", "2i", 0.0175, 0.7684, 0.8831], ["C", "2i", 0.0328, 0.291, 0.7824], ["C", "2i", 0.0437, 0.6596, 0.4349], ["C", "2i", 0.0948, 0.6612, 0.2882], ["C", "2i", 0.1744, 0.7022, 0.029], ["C", "2i", 0.2628, 0.6333, 0.2292], ["C", "2i", 0.3011, 0.6526, 0.0984], ["C", "2i", 0.3976, 0.5638, 0.287], ["C", "2i", 0.4483, 0.0456, 0.9663], ["O", "2i", 0.1145, 0.4124, 0.5659], ["O", "2i", 0.1573, 0.7468, 0.5582], ["O", "2i", 0.3176, 0.0553, 0.5725], ["O", "2i", 0.3412, 0.1961, 0.3853], ["O", "2i", 0.3582, 0.5069, 0.384], ["O", "2i", 0.3977, 0.9737, 0.8231], ["O", "2i", 0.422, 0.188, 0.0633], ["O", "2i", 0.4538, 0.448, 0.7662]], "relaxed_in": "r²SCAN+rVV10", "starting_structure": "a measured one from the Crystallography Open Database"}, "values": {"refractive_index_at_long_wavelengths": 1.79, "electronic_permittivity": 3.22, "refractive_index_at_589_nm": 1.84, "refractive_index_at_589_nm_by_polarisation": {"at 40° from b": 1.62, "at 24° from a": 1.87, "at 26° from c": 2.02}, "birefringence_at_long_wavelengths": 0.351, "birefringence_at_589_nm": 0.408, "abbe_number": 21, "onset_of_direct_absorption_at_1_per_μm_eV": 4.4, "onset_above_band_gap_eV": 0.02, "onset_of_direct_absorption_at_10_per_μm_eV": 4.47, "direct_absorption_at_589_nm_per_μm": 0, "efficiency_of_an_ideal_solar_cell_0.5_μm_thick_by_direct_absorption_percent": 0.0}, "ground_state": {"method": "r²SCAN+rVV10", "program": "our DFT code", "energy_above_hull_meV_per_atom": 137, "magnetic_order_without_4f_moments": "none"}, "notes_on_the_results": {"notes": ["Every transition is moved up by 0.84 eV, which makes the least direct gap 4.40 eV, as in HSE06. That is also its band gap, to within 0.02 eV.", "The transition across r²SCAN+rVV10's least direct gap, at Γ, is weak: its Kane energy 2|p|²/m is 0.20 eV, as a mean over polarisations. The first transition at that point whose mean Kane energy is 1 eV or more lies 0.25 eV higher. But absorption is strong just above that gap, so the transition across the least direct gap doesn't describe the edge.", "Some polarisation reaches 1 per μm at 4.40 eV, and at 4.50 eV all of them do, a spread of 0.10 eV. The first polarisation lies at 41° from a and the last at 40° from b, 87° apart.", "Up to 11 eV, the mean ε₂, smoothed by 0.1 eV, has 5 peaks, of which the lowest in energy and the most prominent are 6.3 at 4.9 eV, 4.8 at 5.3 eV, 1.5 at 6.3 eV and 2.6 at 9.0 eV.", "The onsets share the error of HSE06's gap. In our tests on crystals other than halides to which it gave 4 to 6 eV, HSE06 missed 14 measured band gaps by 0.4 eV on average, nearly always too narrow, and 28 edges of absorption by as much, either way."]}, "run_times": {"this_property": ["Our DFT code, HSE06 single point with band energies (58 atoms, 12 k-points, bands at 6 k-points): 9.1 min on 16 vCPUs (AMD EPYC).", "Our DFT code, r²SCAN+rVV10 single point with independent-particle optics (58 atoms, 36 k-points, 267 bands, k·p interpolation between the k-points): 56 s on 16 vCPUs (AMD EPYC).", "Our DFT code, r²SCAN+rVV10 single point with independent-particle optics (58 atoms, 36 k-points, 1 k-point for the optics, 98 empty bands): 53 s on 16 vCPUs (AMD EPYC).", "Together these used 2.9 vCPU-hours."]}}